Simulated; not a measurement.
{"formula": "Mn4(P4O13)(PO4)(P2O7)", "space_group": "P-1", "property": "relaxed structure and formation energy", "method": {"name": "r²SCAN+U (U = 1.7 eV on Mn)", "program": "dft", "known_error": "On oxides and halides with a U in our tests, it missed measured formation enthalpies by 0.03 eV per atom and volumes by 1% on average. Its competing phases and elements may have used any of our builds. Put on one zero, their energies agreed within 0.13 meV per atom in nine of ten, but about one magnetic run in fifty ended in another state."}, "notes": ["The hull is built from a list of measured and predicted phases of these elements, in the same method. Most of those were relaxed by a learned potential and then loosely by DFT, which in a few left the potential's cell as it was.", "The energies of the metals with a U, and of O₂, F₂ and Cl₂, each have a shift that is fitted to measured formation enthalpies.", "A label such as Mn1 counts that element's sites, in the structure's order.", "The formation energy is relative to Mn's fitted energy, black P (measured enthalpies usually start from red P or else from white P, which lies higher) and O₂'s fitted energy.", "Our list of phases has no other structure of this formula, so none was compared.", "The relaxed crystal is itself among the listed phases, one from the Materials Project.", "In our tests on oxides, the gap in r²SCAN with a U missed measured ones by 0.5 eV on average, and was about as often too wide as too narrow.", "r²SCAN+U can choose the wrong magnetic order, or give one to a crystal that really has none."], "caution": "Some of these results are doubtful; see the notes after them.", "values": {"formation_energy_eV_per_atom": -2.295, "energy_above_hull_meV_per_atom": 21, "band_gap_eV": 0.92, "gap_is_direct": false, "least_direct_gap_eV": 1.0, "density_g_per_cm3": 3.14, "volume_Å3_per_atom": 12.4, "magnetic_order": "ferromagnetic", "kind_of_order_is_decided_in_this_method": false, "net_moment_μB_per_formula_unit": 15.0, "dimensions_of_bonding": 3, "is_polar": false, "nearest_neighbours_Å": {"P–O": 1.47, "Mn–O": 1.83}, "neighbours": {"Mn1": "6 O at 1.83 to 2.02 Å [MnO₆ octahedron, uneven bonds, angles 84 to 94°]", "Mn2": "6 O at 1.85 to 2.33 Å [MnO₆ octahedron, uneven bonds, angles 72 to 110°]", "Mn3": "6 O (4 at 1.89 to 1.95 and 2 at 2.20 to 2.30 Å) [MnO₆ octahedron, uneven bonds, angles 76 to 110°]", "Mn4": "6 O (5 at 1.85 to 2.11 and 1 at 2.51 Å) [MnO₆ octahedron, uneven bonds, angles 77 to 104°]", "P1, P2, P3, P4, P5, P6 and P7": "4 O at 1.47 to 1.63 Å", "O1, O3, O4, O5, O7, O8, O9, O10, O13, O14, O16, O17, O20 and O21": "1 P at 1.49 to 1.54 Å and 1 Mn at 1.83 to 1.99 Å (P–O–Mn 129 to 167°)", "O2": "1 P at 1.58 Å and 2 Mn at 2.02 and 2.16 Å", "O6, O19 and O22": "1 P at 1.52 to 1.56 Å and 2 Mn (1 at 1.94 to 1.97 and 1 at 2.30 to 2.51 Å)", "O11, O12, O15 and O18": "2 P at 1.57 to 1.63 Å (129 to 135° apart)", "O23 and O24": "1 P at 1.47 to 1.49 Å and 1 Mn at 2.11 to 2.20 Å (P–O–Mn 141 to 153°)"}, "shortest_distances_of_other_pairs_Å": {"Mn–Mn": 3.28}, "lowest_mixture_of_other_formulas": [{"formula": "MnP3O9", "space_group": "Pccn", "share_of_atoms": 0.371, "formation_energy_eV_per_atom": -2.347, "structure_is_from": "the Materials Project"}, {"formula": "MnPO4", "space_group": "P2_1/c", "share_of_atoms": 0.343, "formation_energy_eV_per_atom": -2.34, "structure_is_by_analogy": true}, {"formula": "MnP2O7", "space_group": "P-1", "share_of_atoms": 0.286, "formation_energy_eV_per_atom": -2.249, "structure_is_from": "the Materials Project"}], "energy_above_that_mixture_meV_per_atom": 21}, "structure": {"cell": {"a": 10.01, "b": 10.479, "c": 10.591, "alpha": 110.22, "beta": 110.37, "gamma": 106.46}, "sites": [["Mn", "2i", 0.0002, 0.3881, 0.2423], ["Mn", "2i", 0.0142, 0.1617, 0.3912], ["Mn", "2i", 0.4904, 0.1163, 0.4243], ["Mn", "2i", 0.4996, 0.3259, 0.917], ["P", "2i", 0.2282, 0.681, 0.61], ["P", "2i", 0.2358, 0.48, 0.742], ["P", "2i", 0.2598, 0.0619, 0.5551], ["P", "2i", 0.2416, 0.1087, 0.9695], ["P", "2i", 0.2813, 0.2999, 0.2727], ["P", "2i", 0.3053, 0.8895, 0.0625], ["P", "2i", 0.2973, 0.5628, 0.2343], ["O", "2i", 0.0889, -0.01, 0.8236], ["O", "2i", 0.1184, 0.7213, 0.6767], ["O", "2i", 0.1367, 0.5316, 0.811], ["O", "2i", 0.1148, 0.4706, 0.1618], ["O", "2i", 0.1235, 0.7869, 0.9505], ["O", "2i", 0.1474, 0.3082, 0.3099], ["O", "2i", 0.1554, 0.9382, 0.568], ["O", "2i", 0.1252, 0.5655, 0.4401], ["O", "2i", 0.162, 0.0869, 0.425], ["O", "2i", 0.1394, 0.3267, 0.5992], ["O", "2i", 0.1884, 0.173, 0.0943], ["O", "2i", 0.3083, 0.6042, 0.6978], ["O", "2i", 0.3598, 0.2155, 0.7059], ["O", "2i", 0.329, 0.9517, 0.2251], ["O", "2i", 0.3464, 0.0347, 0.0322], ["O", "2i", 0.3423, 0.2442, 0.9694], ["O", "2i", 0.33, 0.5709, 0.1087], ["O", "2i", 0.3714, 0.4574, 0.2836], ["O", "2i", 0.3766, 0.016, 0.5063], ["O", "2i", 0.3661, 0.7125, 0.3758], ["O", "2i", 0.3653, 0.8226, 0.6527], ["O", "2i", 0.3809, 0.4977, 0.8714], ["O", "2i", 0.3977, 0.2693, 0.3717], ["O", "2i", 0.411, 0.8215, 0.0353]], "relaxed_in": "r²SCAN+U (U = 1.7 eV on Mn)", "before_relaxation": {"source": "a calculated one from the Materials Project", "space_group": "P-1", "cell": {"a": 10.265, "b": 10.498, "c": 10.723, "alpha": 109.76, "beta": 111.11, "gamma": 105.99}, "sites": [["Mn", "2i", 0.0042, 0.3977, 0.2395], ["Mn", "2i", 0.0096, 0.1631, 0.3917], ["Mn", "2i", 0.4881, 0.1169, 0.4244], ["Mn", "2i", 0.4887, 0.3233, 0.9147], ["P", "2i", 0.2318, 0.6848, 0.6125], ["P", "2i", 0.2359, 0.4775, 0.7427], ["P", "2i", 0.2479, 0.0472, 0.5466], ["P", "2i", 0.2478, 0.1089, 0.9741], ["P", "2i", 0.2722, 0.2919, 0.2715], ["P", "2i", 0.3049, 0.881, 0.065], ["P", "2i", 0.3058, 0.5636, 0.2376], ["O", "2i", 0.1037, 0.0019, 0.8208], ["O", "2i", 0.1199, 0.7263, 0.6708], ["O", "2i", 0.1233, 0.5047, 0.7997], ["O", "2i", 0.1255, 0.4785, 0.1529], ["O", "2i", 0.1274, 0.7767, 0.9591], ["O", "2i", 0.1338, 0.2946, 0.2966], ["O", "2i", 0.1371, 0.9079, 0.5349], ["O", "2i", 0.1404, 0.5639, 0.4461], ["O", "2i", 0.1519, 0.0787, 0.4216], ["O", "2i", 0.162, 0.333, 0.5954], ["O", "2i", 0.1887, 0.168, 0.0932], ["O", "2i", 0.3077, 0.6154, 0.7146], ["O", "2i", 0.3316, 0.1859, 0.7062], ["O", "2i", 0.3327, 0.945, 0.2279], ["O", "2i", 0.3426, 0.0251, 0.0315], ["O", "2i", 0.3571, 0.2514, 0.9919], ["O", "2i", 0.3578, 0.572, 0.1245], ["O", "2i", 0.3676, 0.4536, 0.2937], ["O", "2i", 0.371, 0.0145, 0.505], ["O", "2i", 0.3706, 0.7146, 0.3752], ["O", "2i", 0.371, 0.8225, 0.6547], ["O", "2i", 0.378, 0.4925, 0.8735], ["O", "2i", 0.3817, 0.2581, 0.3737], ["O", "2i", 0.4096, 0.8141, 0.0376]]}}, "notes_on_the_results": {"notes": ["DFT reaches this structure both by itself and after a learned potential has taken the relaxation's first steps. No distortion of lower symmetry was looked for, except any that an order of spins or orbitals brings, so the crystal may be unstable against one.", "Through its 6 O, each Mn shares an edge with 1 Mn, and corners with 6 P. Through its 4 O, each P shares corners with 2 to 5 Mn and 0 to 2 P (P–O–P 129 to 135°).", "The magnetic order is undecided, since the lowest states are too close to rank with confidence.", "The gap depends on the order: in r²SCAN+U and on the same k-points, another state, with opposed spins and no net moment, has a gap that is 0.20 eV wider.", "Occupations of the d shells' natural orbitals, out of 1 for each spin, with U = 1.7 eV on Mn: Mn1, majority 0.99 × 3, 0.47, 0.45 and minority 0.30, 0.29, 0.15, 0.14, 0.11; Mn2, majority 0.99 × 3, 0.98, 0.40 and minority 0.21, 0.13, 0.09, 0.07 × 2; Mn3, majority 0.99 × 3, 0.98, 0.41 and minority 0.22, 0.11, 0.08, 0.07, 0.05; Mn4, majority 0.99 × 3, 0.98, 0.41 and minority 0.23, 0.12, 0.09, 0.06 × 2.", "The electrons with a U may settle in several states, and this is the lowest that a search found in this cell.", "The band gap is indirect, from Γ to the zone-boundary point k = (0.5, 0, 0). Both edges of the gap belong to the majority spin. The least direct gap within one spin lies at a point near k = (0.09, 0.27, 0.06). Here k is in the reciprocal axes of the conventional cell."]}, "run_times": {"relaxation_and_ground_state": ["The learned potential PET-OMat, first guess at the structure, which DFT may not use (70 atoms): 21 s on 4 vCPUs (Intel Xeon).", "r²SCAN+U single point, 67 runs (spin-polarised): from 10 s (70 atoms, 8 k-points, light settings) to 4.7 min (140 atoms, 32 k-points) on 16 vCPUs, summing to 62 min.", "r²SCAN+U search for the lowest filling of the orbitals, 3 runs (70 atoms, 8 k-points, spin-polarised, light settings): 49 to 75 s each on 16 vCPUs (AMD EPYC), summing to 3.3 min.", "r²SCAN+U relaxation, 2 runs (70 atoms, spin-polarised): 96 s (3×3×3 k-mesh, 7 steps) and 1.8 min (18 k-points, 11 steps) on 16 vCPUs.", "r²SCAN+U single point with band energies, 2 runs (70 atoms, 4×4×4 k-mesh, spin-polarised): 2.7 min (bands at 45 k-points) and 5.9 min (bands at 124 k-points) on 16 vCPUs.", "Together these used 21 vCPU-hours."]}}